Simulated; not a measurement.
{"formula": "Y3AlS6", "space_group": "Cmc2_1", "property": "Bader charges", "method": {"name": "r²SCAN, with Bader's analysis of the density", "program": "our DFT code", "known_error": "In our tests on over 100 crystals, our DFT code's and VASP's mean charges of an element differed by 0.01 e in the median, and by about 0.3 e at most, in perchlorates, where our DFT code's match a calculation with all the electrons."}, "notes": ["Sites are numbered by element in the order of the structure's list, and are given only where an element's atoms differ by 0.05 e or more.", "A Bader charge is not an oxidation state: in a salt it's usually smaller, and in an alloy it also counts how the atoms share the space.", "Our own script averages the atoms' charges, and gives any maximum of the density on a bond between two like atoms of a non-metal or metalloid to those atoms.", "The remaining notes are on the crystal's structure and ground state.", "The gap in r²SCAN is typically 20 to 30% too narrow, by our tests."], "values": {"mean_charges_e": {"Y": 2.05, "Al": 2.35, "S": -1.42}, "charges_of_unlike_sites_e": {"S1": -1.47, "S2": -1.48, "S3": -1.33, "S4": -1.45}, "mean_basin_volumes_Å3": {"Y": 14.7, "Al": 5.3, "S": 29.9}}, "structure": {"cell": {"a": 10.691, "b": 13.279, "c": 6.44}, "sites": [["Y", "4a", 0, 0.0988, 0], ["Y", "8b", 0.1846, 0.3997, 0.0864], ["Al", "4a", 0, 0.2995, 0.6271], ["S", "4a", 0, 0.2837, 0.2795], ["S", "4a", 0, 0.4575, 0.7654], ["S", "8b", 0.1627, 0.0296, 0.2924], ["S", "8b", 0.1635, 0.2333, 0.7988]], "relaxed_in": "r²SCAN", "starting_structure": "a calculated one from the Alexandria database"}, "ground_state": {"method": "r²SCAN", "program": "our DFT code", "energy_above_hull_meV_per_atom": 0, "magnetic_order": "none"}, "run_times": {"this_property": ["Our DFT code, r²SCAN single point with Bader charges (20 atoms, 90 k-points): 47 s on 4 vCPUs (AMD EPYC)."]}}